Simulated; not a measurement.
{"material": "Rh3InPbS2", "space_group": "R-3m (166)", "method": "Plane-wave PAW DFT in our DFT code, on a perfect, fully ordered crystal, which may really be disordered, or stable only at another pressure or temperature. The main method, r²SCAN, relaxed it at 0 K within its space group, and searched its primitive cell for a lower electronic or magnetic state. Its Fermi surface is in r²SCAN, PBEsol, LAK (the meta-GGA of Lebeda, Aschebrock and Kümmel), HSE06 and r²SCAN with spin–orbit coupling, all from that structure and any moments, with no further search. Spin–orbit coupling is left out unless it's named. The interpolated bands were cut into sheets at a row of energies, for a thermal mean at 295 K, and Chambers's formula was summed over the electrons' semiclassical orbits on them, without magnetic breakdown. Except in any section on phonons, the scattering isn't calculated. Every state is assumed to have either the same mean free path λ or the same relaxation time, whose size then cancels from the weak-field Hall coefficient.", "definitions": "The Hall tensor R is that of E = (R B) × J, and is negative for electrons. Its mean is a third of its trace. The Hall density is 1/|eR|, from that mean, and counts the carriers only for a single round pocket. ρλ is the resistivity times an equal path, and its mean is that of the mean conductivity. The Hall mobility is the size of the mean R over the mean resistivity, so in an anisotropic metal it mixes directions. It's left out where the anisotropy is extreme, or puts it above the mobility for every choice of axes. The ballistic conductance is per area of the named plane. x lies along a, y in the plane of a and b, and z at right angles to both.", "tests": "Our tests, as shares of a Hall tensor's largest component (or of 0.5e-10 m³/C, if that is more), for assumed scattering: in the main method, finer meshes and sheets moved about 4,000 metals' tensors at 0 K by a median 0.3%, about one in 100 by over 10%, and the worst by 56%. Our own sum over the triangles stands in for the orbits where the usual sheets failed, where ρλ differs over tenfold between directions, or where the tensors at 0 and 295 K lie very far apart. In PBEsol, VASP with BoltzTraP2 repeated 131 cells of up to 8 atoms within a median 2.5% for equal paths and 5% for equal times, though a tenth were over about 20% off, and the worst 73%. The finer settings moved the mean transverse magnetoresistance at 100 T nm by a median 0.3% of itself and up to 20%, where it's over 0.001%. HSE06's k-mesh is twice as coarse as the others', and neither it nor the phonons' meshes were tested.", "lab_check": "Our Hall coefficients missed their lab check, which was fixed beforehand for equal paths. In 15 nonmagnetic compounds at room temperature, two of them silicides and none an aluminide, the main method's differed from the measured ones by a median 59%, with one sign wrong, and 5 of 14 elements' signs were wrong too. For equal times the compounds' differed by 57%, with no sign wrong. With the phonons' own scattering they differed by 39%, with no sign wrong, in the 14 that gave a value. Most of the measurements are of films or were read off figures, and three doubtful ones were left out. Other studies of three of our worst misses, which we looked for only afterwards, differ from those used by up to tenfold and lie nearer to ours, so these figures may overstate our errors up to twofold.", "doubts": ["Some of these results are doubtful; see the notes after them."], "with_the_phonons'_scattering": "Its phonons weren't calculated, so its stability is unchecked too.", "Hall_coefficient_at_295_K_for_assumed_scattering_1e-10_m3_C": {"r²SCAN": {"equal_mean_free_paths": {"field along a": 22.2, "field along c": -16.4, "mean": 9.35}, "equal_relaxation_times": {"field along a": 39.5, "field along c": 16.6, "mean": 31.9}}, "PBEsol": {"equal_mean_free_paths": {"field along a": 21.1, "field along c": -15.8, "mean": 8.83}, "equal_relaxation_times": {"field along a": 33.8, "field along c": 11.3, "mean": 26.3}}, "LAK": {"equal_mean_free_paths": {"field along a": 24.3, "field along c": -15.1, "mean": 11.2}, "equal_relaxation_times": {"field along a": 40.3, "field along c": 18.4, "mean": 33.0}}, "HSE06": {"equal_mean_free_paths": {"field along a": 1.76, "field along c": -26.8, "mean": -7.76}, "equal_relaxation_times": {"field along a": 68.5, "field along c": 45.2, "mean": 60.7}}, "r²SCAN with spin–orbit coupling": {"equal_mean_free_paths": {"field along a": 14.9, "field along c": -20.8, "mean": 2.98}, "equal_relaxation_times": {"field along a": 43.2, "field along c": 18.1, "mean": 34.8}}}, "its_mean_for_equal_paths": {"sign": "The methods disagree on its sign.", "range_across_methods_1e-10_m3_C": 19.0, "as_percent_of_their_mean_size": 240.0, "equal_times_give_the_opposite_sign_in": ["HSE06"]}, "from_that_mean": {"r²SCAN": {"sign": "as of holes", "Hall_density_1e22_per_cm3": 0.667, "Hall_density_per_atom": 0.123, "Hall_mobility_for_each_nm_of_path_cm2_V_s": 1.98}, "PBEsol": {"sign": "as of holes", "Hall_density_1e22_per_cm3": 0.707, "Hall_density_per_atom": 0.13, "Hall_mobility_for_each_nm_of_path_cm2_V_s": 1.97}, "LAK": {"sign": "as of holes", "Hall_density_1e22_per_cm3": 0.559, "Hall_density_per_atom": 0.103, "Hall_mobility_for_each_nm_of_path_cm2_V_s": 2.42}, "r²SCAN with spin–orbit coupling": {"sign": "as of holes", "Hall_density_1e22_per_cm3": 2.09, "Hall_density_per_atom": 0.385, "Hall_mobility_for_each_nm_of_path_cm2_V_s": 0.567}}, "by_band_in_r²SCAN_for_equal_paths": {"about": "The bands near the Fermi level, upwards in energy, but for those with next to no part. Two that a screw axis sticks together on a face of the zone count as one.", "bands": [{"percent_of_the_conductivity": 12.2, "part_of_the_mean_Hall_coefficient_1e-10_m3_C": 5.59}, {"percent_of_the_conductivity": 33.9, "part_of_the_mean_Hall_coefficient_1e-10_m3_C": 19.1}, {"percent_of_the_conductivity": 53.8, "part_of_the_mean_Hall_coefficient_1e-10_m3_C": -15.3}]}, "magnetoresistance": {"about": "The rise of the resistivity in a field, in % and to no finer than 0.001, for equal paths. It depends only on the field times the path. A mean is over fields and currents along x, y and z. These values have no lab check.", "transverse_mean": {"r²SCAN": {"100 T nm": 1.6, "1000 T nm": 67.0}, "PBEsol": {"100 T nm": 1.5, "1000 T nm": 67.0}, "LAK": {"100 T nm": 1.6, "1000 T nm": 66.0}, "HSE06": {"100 T nm": 1.4, "1000 T nm": 79.0}, "r²SCAN with spin–orbit coupling": {"100 T nm": 1.2, "1000 T nm": 62.0}}, "longitudinal_mean": {"r²SCAN": {"100 T nm": 0.42, "1000 T nm": 7.6}, "PBEsol": {"100 T nm": 0.38, "1000 T nm": 7.6}, "LAK": {"100 T nm": 0.5, "1000 T nm": 9.0}, "HSE06": {"100 T nm": 0.21, "1000 T nm": 4.0}, "r²SCAN with spin–orbit coupling": {"100 T nm": 0.24, "1000 T nm": 4.7}}, "in_r²SCAN_at_100_T_nm": {"field along x": {"current along x": 0.23, "current along y": 0.65, "current along z": 2.4}, "field along y": {"current along x": 0.65, "current along y": 0.24, "current along z": 2.4}, "field along z": {"current along x": 1.8, "current along y": 1.8, "current along z": 0.8}}}, "Fermi_surface": {"r²SCAN": {"rho_lambda_1e-16_ohm_m2": {"along a": 37.0, "along c": 105.0, "mean": 47.3}, "mean_speed_1e5_m_s": 3.86, "ballistic_conductance_1e15_S_m2": {"(0001)": 0.0959, "(10-10)": 0.184, "(11-20)": 0.183, "(10-11)": 0.179}}, "PBEsol": {"rho_lambda_1e-16_ohm_m2": {"along a": 35.9, "along c": 89.7, "mean": 44.9}, "mean_speed_1e5_m_s": 3.71, "ballistic_conductance_1e15_S_m2": {"(0001)": 0.107, "(10-10)": 0.192, "(11-20)": 0.19, "(10-11)": 0.187}}, "LAK": {"rho_lambda_1e-16_ohm_m2": {"along a": 35.8, "along c": 109.0, "mean": 46.1}, "mean_speed_1e5_m_s": 3.94, "ballistic_conductance_1e15_S_m2": {"(0001)": 0.094, "(10-10)": 0.19, "(11-20)": 0.189, "(10-11)": 0.184}}, "HSE06": {"rho_lambda_1e-16_ohm_m2": {"along a": 52.0, "along c": 156.0, "mean": 66.9}, "mean_speed_1e5_m_s": 4.42, "ballistic_conductance_1e15_S_m2": {"(0001)": 0.0694, "(10-10)": 0.131, "(11-20)": 0.13, "(10-11)": 0.127}}, "r²SCAN with spin–orbit coupling": {"rho_lambda_1e-16_ohm_m2": {"along a": 40.7, "along c": 128.0, "mean": 52.6}, "mean_speed_1e5_m_s": 3.69, "ballistic_conductance_1e15_S_m2": {"(0001)": 0.0839, "(10-10)": 0.167, "(11-20)": 0.166, "(10-11)": 0.162}}}, "at_0_K": {"Hall_coefficient_1e-10_m3_C": {"r²SCAN": {"equal_mean_free_paths": {"field along a": 24.8, "field along c": -18.1, "mean": 10.5}, "equal_relaxation_times": {"field along a": 40.3, "field along c": 16.3, "mean": 32.3}}, "PBEsol": {"equal_mean_free_paths": {"field along a": 23.3, "field along c": -17.3, "mean": 9.77}, "equal_relaxation_times": {"field along a": 34.6, "field along c": 11.0, "mean": 26.7}}, "LAK": {"equal_mean_free_paths": {"field along a": 26.2, "field along c": -16.4, "mean": 12.0}, "equal_relaxation_times": {"field along a": 41.1, "field along c": 18.1, "mean": 33.4}}, "HSE06": {"equal_mean_free_paths": {"field along a": 2.85, "field along c": -35.2, "mean": -9.83}, "equal_relaxation_times": {"field along a": 66.8, "field along c": 45.4, "mean": 59.6}}, "r²SCAN with spin–orbit coupling": {"equal_mean_free_paths": {"field along a": 13.9, "field along c": -24.4, "mean": 1.11}, "equal_relaxation_times": {"field along a": 43.3, "field along c": 17.5, "mean": 34.7}}}, "largest_change_of_a_component_with_finer_meshes_and_sheets_in_r²SCAN": {"equal_mean_free_paths": {"1e-10_m3_C": 0.056, "percent_of_the_largest_component": 0.2}, "equal_relaxation_times": {"1e-10_m3_C": 0.006, "percent_of_the_largest_component": 0.0}}}, "copper_calculated_likewise": {"Hall_coefficient_at_295_K_1e-10_m3_C": {"with_the_phonons'_scattering": {"r²SCAN": -0.399, "PBEsol": -0.389, "RPBE": -0.477}, "equal_mean_free_paths": {"r²SCAN": -0.357, "PBEsol": -0.358, "LAK": -0.35, "HSE06": -0.375}, "equal_relaxation_times": {"r²SCAN": -0.452, "PBEsol": -0.453, "LAK": -0.444, "HSE06": -0.472}}, "transverse_magnetoresistance_at_100_T_nm_percent": {"r²SCAN": 0.027, "PBEsol": 0.027, "LAK": 0.027, "HSE06": 0.028}}, "structure_in_r²SCAN": {"conventional_cell": {"lengths_A": [5.6832, 5.6832, 13.8091], "angles_deg": [90.0, 90.0, 120.0]}, "primitive_vectors_A": [[2.8416, 1.6406, 4.603], [-2.8416, 1.6406, 4.603], [0.0, -3.2812, 4.603]], "fractional_sites": [["Rh", 0.0, 0.0, 0.5], ["Rh", 0.5, 0.0, 0.0], ["Rh", 0.0, 0.5, 0.0], ["In", 0.5, 0.5, 0.5], ["Pb", 0.0, 0.0, 0.0], ["S", 0.2828, 0.2828, 0.2828], ["S", 0.7172, 0.7172, 0.7172]]}, "notes_on_the_results": {"doubts": ["For a field along at least one axis, the Hall coefficient's sign depends on the scattering.", "In r²SCAN its bands' parts of the mean Hall coefficient for equal paths nearly cancel, so unequal scattering could change even its sign.", "In r²SCAN its ρλ differs 2.8-fold between directions, so a polycrystal's Hall coefficient can lie far from this mean."]}, "run_times": ["r²SCAN relaxation of the crystal, with a search for lower electronic states, in our DFT code (7 atoms): 62 s on 32 vCPUs (AMD EPYC).", "r²SCAN Fermi sheets at 295 K, with their orbits in a magnetic field, in our DFT code (7 atoms): 33 s on 16 vCPUs (AMD EPYC).", "r²SCAN Fermi sheets at 0 K, with their orbits in a magnetic field, in our DFT code, 2 runs (7 atoms): 18 to 54 s each on 16 vCPUs (Intel Xeon).", "PBEsol Fermi sheets at 295 K, with their orbits in a magnetic field, in our DFT code (7 atoms): 33 s on 16 vCPUs (Intel Xeon).", "PBEsol Fermi sheets at 0 K, with their orbits in a magnetic field, in our DFT code (7 atoms): 11 s on 16 vCPUs (AMD EPYC).", "LAK Fermi sheets at 295 K, with their orbits in a magnetic field, in our DFT code (7 atoms): 54 s on 16 vCPUs (Intel Xeon).", "LAK Fermi sheets at 0 K, with their orbits in a magnetic field, in our DFT code (7 atoms): 50 s on 16 vCPUs (Intel Xeon).", "HSE06 Fermi sheets at 295 K, with their orbits in a magnetic field, in our DFT code (7 atoms): 139 s on 16 vCPUs (Intel Xeon).", "HSE06 Fermi sheets at 0 K, with their orbits in a magnetic field, in our DFT code (7 atoms): 47 s on 16 vCPUs (Intel Xeon).", "r²SCAN with spin–orbit coupling Fermi sheets at 295 K, with their orbits in a magnetic field, in our DFT code (7 atoms): 83 s on 16 vCPUs (Intel Xeon).", "r²SCAN with spin–orbit coupling Fermi sheets at 0 K, with their orbits in a magnetic field, in our DFT code (7 atoms): 51 s on 16 vCPUs (AMD EPYC)."]}